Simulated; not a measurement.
{"formula": "KNdSiS4", "space_group": "P2_1", "property": "band gap", "method": {"name": "HSE06, without phonons or spin–orbit coupling", "program": "our DFT code", "known_error": "In our tests on six semiconductors with 4f electrons in the core, HSE06's gap was narrower than the measured one, mostly an edge of absorption, by 0.35 eV on average and by up to 0.6."}, "notes": ["HSE06's band edges were sought on its k-mesh, at points where the ground state's bands lie at or near their edges, and where its own levels pointed to a narrower gap. So a place that symmetry doesn't fix is usually taken from those bands, and is only rough.", "Real 4f levels can lie within the gap, and absorb light below it.", "Coordinates of k are in the reciprocal axes of the conventional cell.", "The remaining notes are on the crystal's structure and ground state.", "Nd is calculated as trivalent, with its 4f electrons held in the core, so their moment and levels are left out. Its PAW file is pslibrary's, regenerated with an added f projector that was set by agreement with VASP."], "values": {"band_gap_eV": 3.6, "gap_type": "indirect", "valence_top_at": "Γ", "conduction_bottom_at": "near k = (0.45, 0, −0.06)", "least_direct_gap_eV": 3.67, "least_direct_gap_at": "near k = (0.43, 0, −0.17)"}, "structure": {"cell": {"a": 6.492, "b": 6.613, "c": 8.55, "beta": 107.75}, "sites": [["K", "2a", 0.2238, 0, 0.4327], ["Nd", "2a", 0.2709, 0.0155, 0.9487], ["Si", "2a", 0.285, 0.4877, 0.1857], ["S", "2a", 0.0903, 0.4871, 0.3411], ["S", "2a", 0.097, 0.4501, 0.9352], ["S", "2a", 0.4817, 0.7509, 0.2188], ["S", "2a", 0.4829, 0.7507, 0.7672]], "relaxed_in": "r²SCAN+rVV10", "starting_structure": "a calculated one from the Open Quantum Materials Database"}, "ground_state": {"method": "r²SCAN+rVV10", "program": "our DFT code", "energy_above_hull_meV_per_atom": 0, "band_gap_eV": 2.98, "magnetic_order_without_4f_moments": "none"}, "run_times": {"this_property": ["Our DFT code, HSE06 single point with band energies (14 atoms, 24 k-points, bands at 3 k-points): 2.1 min on 16 vCPUs (AMD EPYC)."]}}